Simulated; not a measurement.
{"material": "amorphous Ge₂₅Si₂₅Te₂₈Se₂₂", "family": "selector and phase-change alloys", "design": {"base": "Te", "second": "Se", "second_percent": 22, "third": "Ge", "third_percent": 25, "fourth": "Si", "fourth_percent": 25}, "nominal_atomic_percent": {"Ge": 25.0, "Se": 22.0, "Si": 25.0, "Te": 28.0}, "method": "A learned potential (a NEP) cooled 6 melts of about 100 atoms (starting temperature 1200 K) at 0.7 K/ps, under 0.3 GPa, and another, PET-MAD, annealed them. r²SCAN+rVV10 then relaxed each glass's atoms and volume at 0 K. The melts were cooled under a load, which was chosen to bring six trial glasses near their measured densities. So fast a quench leaves more disorder than a real glass has, and the composition may really crystallise or unmix. VASP then calculated the cells in r²SCAN+rVV10 at one k-point, without spin. A cell counts as relaxed if no force is over 0.15 eV/Å. A learned potential proposes how the ions follow a strain or a field, and directions in which it slides are pinned. That can leave one cell's modulus a fifth too high. The moduli are Voigt's averages, an upper bound. Neighbours are counted within 0.4 Å of the sum of their covalent radii but not across four-membered rings, and their means are over the atoms. The mean bond length averages each kind of bond's median. The formation energy is from the elements' crystals and molecules, whose runs had their own cutoff and k-meshes, with no correction. The electrons' responses are plain r²SCAN's. The spectrum is of independent electrons on a finer mesh, with the empty bands raised by HSE06's shift. Tauc's line is fitted where α is 100,000 to 400,000 per cm. The index is at 1550 nm, from that spectrum alone. The index leaves out the defects' absorption, below the Tauc gap or under 0.25 eV in r²SCAN. A nearly gapless cell's index can be a fifth from the others'.", "check_against_measurements": {"summary": "Against measurements on chalcogenide films and glasses, this method's mean error, and its root-mean-square error in a change, were: density 3% low and 4% (32 cases, and 1 with no value); Young's modulus 14% low and 20% (32 cases); index 7% high and 11% (18 cases); dielectric constant κ 4% high and 24% (8 cases, and 2 with no value); Tauc gap 22% low and 29% (27 cases). Over amorphous materials of all sorts, they were 1% high and 2% for 50 bond lengths, and 1% high and 13% for 53 coordination numbers. Between like materials the Tauc gap did no better than predicting no change. There were too few cases to judge dielectric constant κ. No formation energy or thermal conductivity was compared.", "properties": {"density": {"bar": "met", "least_change_taken_as_resolved": "10%"}, "Young's modulus": {"bar": "missed, with an error in a change of 20%, against a bar of 13% and 44% for predicting no change", "least_change_taken_as_resolved": "22%"}, "refractive index": {"bar": "missed, with an error in a change of 11%, against a bar of 3.5% and 22% for predicting no change", "least_change_taken_as_resolved": "13%"}, "mean bond length": {"bar": "missed, with an error in a change of 2.7% among films, against a bar of 2% and 22% for predicting no change", "least_change_taken_as_resolved": "4%"}, "mean coordination number": {"bar": "missed, with an error in a change of 13% (15% among films), against a bar of 10% and 69% for predicting no change", "least_change_taken_as_resolved": "17%"}}, "failed": {"Tauc gap, between like materials": "an error in a change of 29%, against a bar of 9% and 24% for predicting no change"}}, "remarks": ["Tauc's line is fitted to the cells' mean r²SCAN spectrum of independent electrons, raised by that much, where α is 100,000 to 400,000 cm⁻¹."], "density_g_per_cm3": {"mean": 4.341, "standard_error": 0.018, "cells": 6}, "youngs_modulus_gpa": {"mean": 26.755, "standard_error": 0.659, "cells": 6}, "refractive_index": {"mean": 3.253, "standard_error": 0.053, "cells": 4}, "static_dielectric_constant": {"mean": 13.111, "standard_error": 1.111, "cells": 3}, "tauc_gap_ev": {"mean": 0.988, "standard_error": 0.045, "cells": 4}, "mean_coordination": {"mean": 2.993, "standard_error": 0.01, "cells": 6}, "mean_bond_length_angstrom": {"mean": 2.487, "standard_error": 0.005, "cells": 6}, "formation_energy_ev_per_atom": {"mean": -0.052, "standard_error": 0.006, "cells": 6}, "reuss_lower_bound_on_youngs_modulus_gpa": 24.367, "neighbours": {"Ge": {"Ge": {"number": 1.067, "median_distance_angstrom": 2.515}, "Se": {"number": 0.473, "median_distance_angstrom": 2.457}, "Si": {"number": 0.6, "median_distance_angstrom": 2.425}, "Te": {"number": 1.467, "median_distance_angstrom": 2.693}}, "Se": {"Ge": {"number": 0.538, "median_distance_angstrom": 2.457}, "Si": {"number": 1.523, "median_distance_angstrom": 2.3}}, "Si": {"Ge": {"number": 0.6, "median_distance_angstrom": 2.425}, "Se": {"number": 1.34, "median_distance_angstrom": 2.3}, "Si": {"number": 0.973, "median_distance_angstrom": 2.348}, "Te": {"number": 1.08, "median_distance_angstrom": 2.534}}, "Te": {"Ge": {"number": 1.31, "median_distance_angstrom": 2.693}, "Si": {"number": 0.964, "median_distance_angstrom": 2.534}}}, "spectrum": {"note": "Near and below the gap it includes the defect states that so fast a quench leaves.", "photon_energy_ev": [0.5, 1.0, 1.5, 2.0, 2.5, 3.0, 3.5, 4.0], "epsilon_2": [0.318, 1.065, 2.674, 4.796, 6.779, 8.43, 10.046, 11.184]}, "notes_on_the_results": {"remarks": ["Cell 4 gave no response to a field. Its ε∞ was very uneven or far too large, as a level in the gap can make it, and is left out.", "HSE06's highest filled and lowest empty levels at Γ, which may be a defect's, lie 1.11, 1.06, 0.78, 0.60 eV apart in the cells. It puts the six levels on each side of the gap 0.37 eV further apart, on average, than r²SCAN does.", "The cells' own indices are 3.129, 3.214, 3.375, 3.290, and those cells' mean density is 4.354 g/cm³."]}, "run_times": ["melt and quench on a learned NEP in LAMMPS, and an anneal on PET-MAD-S 1.6, 6 runs (100 atoms): 867 to 1,205 s each on 4 vCPUs (AMD EPYC).", "r²SCAN+rVV10 relaxation in VASP, 6 runs (100 atoms): 418 to 1,793 s each on 16 vCPUs (AMD EPYC, Intel Xeon).", "r²SCAN response to a field in VASP, 4 runs (100 atoms): 2,357 to 2,981 s each on 16 vCPUs (AMD EPYC, Intel Xeon).", "r²SCAN+rVV10 force constants in VASP, 4 runs (100 atoms): 427 to 634 s each on 16 vCPUs (AMD EPYC, Intel Xeon).", "r²SCAN+rVV10 elastic constants in VASP, 6 runs (100 atoms): 756 to 1,161 s each on 16 vCPUs (AMD EPYC, Intel Xeon).", "HSE06 levels in VASP, 4 runs (100 atoms): 121 to 192 s each on 16 vCPUs (AMD EPYC, Intel Xeon).", "r²SCAN optical spectrum in VASP, 4 runs (100 atoms): 297 to 700 s each on 16 vCPUs (AMD EPYC, Intel Xeon)."]}